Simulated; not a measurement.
{"formula": "Ca2CuGeSi2", "space_group": "Fmmm", "property": "Bader charges", "method": {"name": "r²SCAN, with Bader's analysis of the density", "program": "our DFT code", "known_error": "In our tests on over 100 crystals, our DFT code's and VASP's mean charges of an element differed by 0.01 e in the median, and by about 0.3 e at most, in perchlorates, where our DFT code's match a calculation with all the electrons."}, "notes": ["A Bader charge is not an oxidation state: in a salt it's usually smaller, and in an alloy it also counts how the atoms share the space.", "Our own script averages the atoms' charges, and gives any maximum of the density on a bond between two like atoms of a non-metal or metalloid to those atoms.", "Electrons between the atoms, as in an electride, count as an atom's unless the density has a maximum there."], "values": {"mean_charges_e": {"Ca": 1.41, "Cu": -0.55, "Ge": -1.04, "Si": -0.61}, "mean_basin_volumes_Å3": {"Ca": 14.2, "Cu": 19.8, "Ge": 27.2, "Si": 24.1}}, "structure": {"cell": {"a": 8.106, "b": 8.691, "c": 14.028}, "sites": [["Ca", "8f", 0.25, 0.25, 0.25], ["Ca", "8h", 0, 0.2447, 0], ["Cu", "8i", 0, 0, 0.3368], ["Ge", "8i", 0, 0, 0.1688], ["Si", "16n", 0.2433, 0, 0.4171]], "relaxed_in": "r²SCAN", "starting_structure": "a calculated one from the Open Quantum Materials Database"}, "ground_state": {"method": "r²SCAN", "program": "our DFT code", "energy_above_hull_meV_per_atom": 0, "magnetic_order": "none"}, "run_times": {"this_property": ["Our DFT code, r²SCAN single point with Bader charges (12 atoms, 360 k-points): 14 s on 16 vCPUs (AMD EPYC)."]}}